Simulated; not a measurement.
{"property": "segregation of a dopant, solute or vacancy to a planar fault", "host": "Ti", "host_structure": "hcp", "fault": "I2 stacking fault on (0 0 0 1)", "guest": "As on a site of Ti", "series": ["Guests on sites of Ti at the I2 stacking fault on (0 0 0 1) in hcp Ti"], "definition": "A segregation energy is that of the cell with the guest at a site, less that with it at the reference, 10.5 Å from the fault's middle. A negative one means that the fault binds the guest.", "method": "r²SCAN, with plane waves and PAW, in a fixed periodic cell of 120 sites, in which the faults lie 23 Å apart and the guest 10.2 Å from its images. The learned potential PET-MAD, which knows no charge, relaxed 15 starts, with the guest or its neighbours pushed off each site. r²SCAN relaxed every atom, from each ideal site, keeping each start's symmetry. The plane waves faded out smoothly about a cutoff of 390 eV, with Gaussian smearing of 0.2 eV, and energies are taken to zero width. It was relaxed on 3×3×1 k-points, and its energy is on 6×6×2. The DFT code's search for lower electronic states ran on each final structure, on the coarser mesh, and included magnetic ones. PBEsol and RPBE repeated the main sites as single points on r²SCAN's structures, at 330 and 330 eV. The structures were scaled by 0.989 for PBEsol and 1.011 for RPBE, which brings the pure host to that functional's own volume. There is no spin–orbit coupling, and no vibration or temperature. Neighbours are listed out to 3.51 Å, or to 1.22 times the nearest one's distance if that is more.", "known_errors": "No segregation energy has been checked directly. The changes that they imply in an intrinsic fault's energy missed their check against four measured alloys of Cu and Ag, with 5 to 10% of solute: all fell, as measured, but the median error was 75% (8 mJ/m²), and the three of Cu fell too far. Wider or longer cells, or denser k-meshes, moved the energies of ten substitutional solutes in nonmagnetic elemental metals by 0.005 eV (5%) on average, and at most by 0.02. Larger cells weren't tried in compounds. A search with three times the starts and no symmetry changed one of 13 cases drawn at random, none of them an interstitial, by over 0.01 eV. That was Ni in TiN, by 0.06, which can leave its site in several directions. A metal's expansion is an estimate, corrected by the finer mesh's stress and a guessed stiffness, and can differ by 0.05 Å from its relaxed structure's.", "doubts": ["Some of these results are doubtful; see the notes after them."], "segregation_energy_on_the_site_nearest_the_fault's_middle_eV": {"r2SCAN": -0.404, "PBEsol": -0.385, "RPBE": -0.36}, "agreement": "The methods agree on the sign. They span 0.044, or 11% of their mean size.", "sites": [{"height_ang": -1.17, "segregation_energy_eV": {"r2SCAN": -0.404, "PBEsol": -0.385, "RPBE": -0.36}, "r2SCAN": {"without_the_guest": {"stacking": "cubic", "neighbours_ang": "3 Ti at 2.888, 3 Ti at 2.895, 6 Ti at 2.936"}, "neighbours_ang": "3 Ti at 2.833, 3 Ti at 2.853, 6 Ti at 2.884", "move_off_the_site_ang": 0.03, "moment_muB": -0.0, "segregation_on_the_coarser_mesh_eV": -0.392}}, {"height_ang": -3.51, "segregation_energy_eV": {"r2SCAN": -0.246, "PBEsol": -0.189, "RPBE": -0.199}, "r2SCAN": {"without_the_guest": {"stacking": "hexagonal", "neighbours_ang": "3 Ti at 2.883, 3 Ti at 2.888, 6 Ti at 2.936"}, "neighbours_ang": "3 Ti at 2.821, 3 Ti at 2.845, 6 Ti at 2.914", "move_off_the_site_ang": 0.03, "segregation_on_the_coarser_mesh_eV": -0.238}}, {"height_ang": -5.84, "segregation_energy_eV": {"r2SCAN": -0.052}, "r2SCAN": {"without_the_guest": {"stacking": "hexagonal", "neighbours_ang": "3 Ti at 2.868, 3 Ti at 2.883, 6 Ti at 2.936"}, "neighbours_ang": "3 Ti at 2.824, 3 Ti at 2.829, 6 Ti at 2.888", "move_off_the_site_ang": 0.01, "segregation_on_the_coarser_mesh_eV": -0.054}}, {"height_ang": -8.16, "segregation_energy_eV": {"r2SCAN": 0.026}, "r2SCAN": {"without_the_guest": {"stacking": "hexagonal", "neighbours_ang": "3 Ti at 2.868, 3 Ti at 2.876, 6 Ti at 2.936"}, "neighbours_ang": "6 Ti at 2.823, 6 Ti at 2.885", "move_off_the_site_ang": 0.0, "segregation_on_the_coarser_mesh_eV": 0.027}}, {"height_ang": -10.48, "role": "the reference", "stands_at_eV": 0.0, "r2SCAN": {"without_the_guest": {"stacking": "hexagonal", "neighbours_ang": "3 Ti at 2.871, 3 Ti at 2.876, 6 Ti at 2.936"}, "neighbours_ang": "6 Ti at 2.825, 6 Ti at 2.885", "move_off_the_site_ang": 0.0}}], "change_in_the_fault's_energy_for_each_percent_of_those_sites_mJ_per_m2": {"about": "It's an estimate for dilute guests spread at random, with no segregation. One part sums the energies on the 6 atomic planes of Ti nearest the fault, and is uncertain by about 3.3, from the reference alone. The other is from the fault's own stress, as each per cent changes the lattice by −0.113%, taken as alike along all axes.", "r2SCAN": -31.0, "its_parts": {"from_the_sites": -30.1, "from_the_lattice": -0.9}}, "relaxation_volume_at_the_reference_from_the_cell's_pressure_r2SCAN_ang3": -5.9, "clean_fault_r2SCAN": {"energy_mJ_per_m2": 343, "expansion_along_the_normal_ang": 0.08, "volume_for_each_site_ang3": 17.38}, "perfect_crystal_r2SCAN": {"space_group": "P6_3/mmc (194)", "unstrained_cell_to_which_the_indices_refer": {"a_ang": 2.936, "b_ang": 2.936, "c_ang": 4.639, "alpha": 90.0, "beta": 90.0, "gamma": 120.0}, "bulk_modulus_at_fixed_shape_and_sites_GPa": 117}, "structures_r2SCAN": {"about": "The atoms are those nearest the guest, in Å from it, with z along the fault's normal.", "cell_ang": [[8.808, -5.085, 0.0], [0.0, 10.17, 0.0], [-1.468, -0.848, 23.278]], "at_a_height_of_-1.17_ang": ["As 0.000 0.000 0.000", "Ti 0.001 -1.671 2.287", "Ti -1.446 0.836 2.287", "Ti 1.451 0.838 2.287", "Ti 1.416 -0.819 -2.336", "Ti -0.002 1.636 -2.336", "Ti -1.419 -0.819 -2.336", "Ti 1.445 2.494 -0.040", "Ti 2.882 0.004 -0.040", "Ti -1.438 -2.499 -0.039", "Ti -2.883 0.004 -0.039", "Ti 1.438 -2.502 -0.040", "Ti -1.448 2.496 -0.040", "Ti -2.998 -1.731 2.368", "Ti 3.003 -1.731 2.368", "Ti 0.002 3.466 2.368", "Ti 2.997 1.731 -2.396", "Ti -0.001 -3.461 -2.396", "Ti -2.998 1.730 -2.396", "Ti 0.000 0.000 -4.684", "Ti 1.464 -0.844 4.628", "Ti 0.001 1.690 4.628", "Ti -1.461 -0.843 4.631", "Ti -1.479 -4.200 2.312", "Ti -4.376 0.819 2.312", "Ti 1.484 -4.199 2.313", "Ti -2.894 3.384 2.313", "Ti 2.927 -3.364 -2.360", "Ti 4.376 -0.855 -2.359", "Ti -1.450 4.217 -2.360"], "at_the_reference": ["As 0.000 0.000 0.000", "Ti 1.421 -0.821 -2.299", "Ti 0.000 1.641 -2.299", "Ti 1.422 -0.822 2.298", "Ti -0.001 1.643 2.298", "Ti -1.422 -0.821 -2.300", "Ti -1.425 -0.822 2.300", "Ti -1.407 -2.516 -0.003", "Ti -2.883 0.040 -0.003", "Ti 1.477 2.478 -0.003", "Ti 2.884 0.040 -0.003", "Ti 1.409 -2.519 -0.003", "Ti -1.477 2.480 -0.003", "Ti 0.000 -3.456 -2.339", "Ti -2.993 1.728 -2.339", "Ti 2.994 1.728 -2.340", "Ti 0.000 -3.457 2.339", "Ti -2.994 1.728 2.339", "Ti 2.994 1.729 2.340", "Ti 0.000 0.000 4.624", "Ti 0.001 0.000 -4.636", "Ti 4.364 -0.831 -2.307", "Ti 1.463 4.195 -2.307", "Ti -4.366 -0.831 2.305", "Ti -2.902 -3.366 2.305", "Ti 2.902 -3.366 2.307", "Ti 2.901 -3.365 -2.309", "Ti -1.464 4.196 2.307", "Ti -1.464 4.195 -2.309", "Ti -4.382 -2.530 -0.004"]}, "notes_on_the_results": {"doubts": ["The two farthest sites differ by 0.026 eV, or 6% of the largest energy near the fault, so the reference is that uncertain.", "r²SCAN gave the host's atoms moments of up to 0.27 μB, though it isn't a magnet. It tends to overstate metals' magnetism."]}, "run_times": ["r²SCAN relaxation of the perfect crystal, in the DFT code (2 atoms): 17 s on 8 vCPUs (AMD EPYC).", "r²SCAN relaxation of a fault, with single points of it and of the perfect crystal, in the DFT code (10 atoms): 127 s on 16 vCPUs (AMD EPYC).", "a search of a guest's sites and forms on the learned potential PET-MAD (120 atoms): 36 s on 16 vCPUs (AMD EPYC).", "r²SCAN runs of the wide cell without a guest, in the DFT code, 2 runs (120 atoms): 104 to 194 s each on 16 vCPUs (AMD EPYC, Intel Xeon).", "r²SCAN relaxation and single point of a guest at one site, in the DFT code, 5 runs (120 atoms): 742 to 10,434 s each on 32 vCPUs (AMD EPYC, AMD EPYC 9755).", "PBEsol search for the perfect crystal's volume, in the DFT code (2 atoms): 5 s on 8 vCPUs (AMD EPYC).", "PBEsol single points on r²SCAN's structures, in the DFT code, 2 runs (120 atoms): 520 to 573 s each on 16 vCPUs (AMD EPYC 9755, Intel Xeon 6975P-C).", "PBEsol single points on r²SCAN's structures, in the DFT code (120 atoms): 29 s on one H100.", "RPBE search for the perfect crystal's volume, in the DFT code (2 atoms): 7 s on 8 vCPUs (AMD EPYC).", "RPBE single points on r²SCAN's structures, in the DFT code, 2 runs (120 atoms): 602 to 868 s each on 16 vCPUs (AMD EPYC 9755, Intel Xeon 6975P-C).", "RPBE single points on r²SCAN's structures, in the DFT code (120 atoms): 33 s on one H100."]}